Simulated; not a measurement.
{"formula": "Ag2ScAsSe4", "space_group": "Imma", "property": "band gap under pressure", "method": {"name": "r²SCAN, from cells of slightly less and more volume with the shape and atoms relaxed, at 0 K", "program": "dft", "known_error": "In our tests of r²SCAN on nine mostly stiff crystals without moments, the gap's dE/d ln V was on average 1.0 eV from the measured one and its dE/dP 7 meV per GPa, though a soft crystal's error per GPa can be many times that."}, "notes": ["The remaining notes are on the crystal's structure and ground state.", "r²SCAN puts Cu's and Ag's filled d levels too high, so such a compound's gap is typically 0.6 to 1.1 eV too narrow, and can close."], "caution": "Some of these results are doubtful; see the notes after them.", "values": {"gap_slope_with_pressure_meV_per_GPa": -24.0, "gap_slope_with_log_volume_eV": 1.7, "least_direct_gap_slope_with_log_volume_eV": 0.58, "hydrostatic_bulk_modulus_GPa": 70.7}, "structure": {"cell": {"a": 7.867, "b": 7.882, "c": 11.195}, "sites": [["Ag", "4a", 0, 0, 0], ["Ag", "4c", 0.25, 0.25, 0.25], ["Sc", "4b", 0, 0, 0.5], ["As", "4d", 0.25, 0.25, 0.75], ["Se", "8h", 0, 0.0091, 0.7443], ["Se", "8i", 0.2388, 0.25, 0.5076]], "relaxed_in": "r²SCAN", "starting_structure": "a calculated one from the Alexandria database"}, "ground_state": {"method": "r²SCAN", "program": "dft", "energy_above_hull_meV_per_atom": 62, "band_gap_eV": 0.09, "magnetic_order": "none"}, "notes_on_the_results": {"notes": ["With 1% less and more volume (steps of 0.01 in ln V), and the shape and atoms relaxed, the pressure changes by +0.73 and −0.69 GPa, which is a bulk modulus of 70.7 GPa. Each 1% of volume changes a by 0.32%, b by 0.32% and c by 0.36%.", "The r²SCAN gap changes by −17 meV when squeezed and by +17 meV when stretched, so dE/d ln V is 1.70 eV and dE/dP is −24.0 meV per GPa.", "The least direct gap changes by −6 meV when squeezed and by +5 meV when stretched, so its dE/d ln V is 0.58 eV and its dE/dP is −8.2 meV per GPa.", "A slope of under 1 eV in the volume is within the method's error, so even its sign is unsure."]}, "run_times": {"this_property": ["r²SCAN relaxation in a fixed cell, 8 runs (16 atoms, 5×5×5 k-mesh): from 14 s (2 steps) to 29 s (4 steps) on 16 vCPUs (Intel Xeon), summing to 2.8 min.", "r²SCAN single point with band energies, 3 runs (16 atoms, 72 k-points, bands at 95 k-points): 26 to 29 s each on 16 vCPUs (Intel Xeon), summing to 82 s.", "Together these used 66 vCPU-minutes."]}}